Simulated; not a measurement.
{"formula": "C20H17GeN", "space_group": "P-1", "property": "band gap", "method": {"name": "HSE06, without phonons or spin–orbit coupling, but for the values that name the coupling", "program": "dft", "known_error": "In our tests on crystals of molecules or rare-gas atoms, HSE06's gap was 2 to 4.6 eV narrower than our G₀W₀'s and 3.8 narrower than one measured band gap, though 0.3 above one edge of absorption."}, "notes": ["Coordinates of k are in the reciprocal axes of the conventional cell."], "structure": {"cell": {"a": 9.23, "b": 9.326, "c": 9.578, "alpha": 92.33, "beta": 108.05, "gamma": 98.17}, "sites": [["N", "2i", 0.1736, 0.1293, 0.0141], ["H", "2i", 0.0262, 0.8, 0.5434], ["H", "2i", 0.0653, 0.0675, 0.676], ["H", "2i", 0.0782, 0.8588, 0.8704], ["H", "2i", 0.0874, 0.6725, 0.1266], ["H", "2i", 0.1336, 0.4233, 0.7514], ["H", "2i", 0.167, 0.9364, 0.179], ["H", "2i", 0.2485, 0.4666, 0.0932], ["H", "2i", 0.3095, 0.6152, 0.5825], ["H", "2i", 0.3224, 0.0419, 0.4332], ["H", "2i", 0.3426, 0.0959, 0.8144], ["H", "2i", 0.3562, 0.921, 0.9909], ["H", "2i", 0.3783, 0.3906, 0.2371], ["H", "2i", 0.3929, 0.8805, 0.6336], ["H", "2i", 0.4136, 0.4888, 0.8691], ["H", "2i", 0.4435, 0.3915, 0.5143], ["H", "2i", 0.4667, 0.7413, 0.2674], ["H", "2i", 0.4722, 0.2617, 0.0114], ["Ge", "2i", 0.135, 0.4163, 0.3009], ["C", "2i", 0.0846, 0.6358, 0.8013], ["C", "2i", 0.0964, 0.2136, 0.5162], ["C", "2i", 0.1498, 0.7763, 0.8685], ["C", "2i", 0.1477, 0.1385, 0.6401], ["C", "2i", 0.1543, 0.7167, 0.2385], ["C", "2i", 0.1813, 0.5328, 0.803], ["C", "2i", 0.1937, 0.6243, 0.3508], ["C", "2i", 0.1995, 0.8665, 0.2675], ["C", "2i", 0.2018, 0.3065, 0.4699], ["C", "2i", 0.212, 0.2412, 0.0826], ["C", "2i", 0.2576, 0.3797, 0.1673], ["C", "2i", 0.2794, 0.6848, 0.4934], ["C", "2i", 0.2861, 0.9253, 0.4097], ["C", "2i", 0.3044, 0.1555, 0.7185], ["C", "2i", 0.3085, 0.8125, 0.9365], ["C", "2i", 0.326, 0.8346, 0.5226], ["C", "2i", 0.3403, 0.5699, 0.8697], ["C", "2i", 0.359, 0.3219, 0.5494], ["C", "2i", 0.4041, 0.7097, 0.9363], ["C", "2i", 0.4107, 0.2469, 0.6731]], "relaxed_in": "r²SCAN+rVV10", "starting_structure": "a measured one from the Crystallography Open Database"}, "values": {"band_gap_eV": 4.93, "gap_type": "indirect", "valence_top_at": "zone-boundary point k = (0, 0.5, 0)", "conduction_bottom_at": "zone-boundary point k = (0, 0.5, −0.5)", "least_direct_gap_eV": 4.98, "least_direct_gap_at": "zone-boundary point k = (0, 0.5, −0.5)", "band_gap_with_spin_orbit_eV": 4.93}, "ground_state": {"method": "r²SCAN+rVV10", "program": "dft", "energy_above_hull_meV_per_atom": 196, "band_gap_eV": 4.17, "magnetic_order": "none"}, "notes_on_the_results": {"notes": ["Spin–orbit coupling doesn't change the gap in r²SCAN on this structure, and so is taken not to change HSE06's."]}, "run_times": {"this_property": ["HSE06 single point with band energies (78 atoms, 8 k-points, bands at 4 k-points): 51 s on 32 vCPUs (Intel Xeon).", "r²SCAN single point, 2 runs (78 atoms): 14 s (18 k-points) and 24 s (60 k-points) on 16 vCPUs.", "r²SCAN single point with band energies, 2 runs (78 atoms, 18 k-points): 17 s (bands at 14 k-points) and 41 s (bands at 70 k-points) on 16 vCPUs.", "r²SCAN+SOC single point with band energies (78 atoms, 18 k-points, with a search for the band edges over many further k-points): 79 s on 16 vCPUs (AMD EPYC).", "Together these used 74 vCPU-minutes.", "Of these, the runs added for a study of the band edges with spin–orbit coupling (methods run: r²SCAN, r²SCAN+SOC) used 47 vCPU-minutes.", "A calculation may also rest on runs that weren't added for it."]}}